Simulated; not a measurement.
{"formula": "LaNi4Pt", "space_group": "Cmmm", "property": "phonon-limited electrical resistivity", "method": {"name": "An attempt at harmonic phonons and their coupling to the electrons by linear response in r²SCAN, without spin–orbit coupling, and then at the Boltzmann equation, whose result our own script scales to the converged plasma energy", "program": "dft", "known_error": "In our tests it gave 0.35 to 1.6 times the measured resistivities of 37 compounds, and typically 0.85 times."}, "notes": ["Ni and Pt are ordered here on sites with like surroundings, over which a real sample may mix them at random. The resistivity is the ordered model's. Scattering by disorder is left out, and can far outweigh the phonons', so the disordered alloy's may be many times higher.", "Spin fluctuations are left out, and if they are strong here they would add to the resistivity. Spin–orbit coupling is left out, which may matter with Pt.", "The remaining notes are on the crystal's structure and ground state.", "r²SCAN can give a metal moments that are too large, or that the real one lacks, and can choose the wrong order."], "caution": "Some of these results are doubtful; see the notes after them.", "structure": {"cell": {"a": 4.904, "b": 9.097, "c": 4.004}, "sites": [["La", "2a", 0, 0, 0], ["Ni", "4f", 0.25, 0.25, 0.5], ["Ni", "4i", 0, 0.3163, 0], ["Pt", "2c", 0.5, 0, 0.5]], "relaxed_in": "r²SCAN", "starting_structure": "a calculated one from the Materials Project"}, "values": {"resistivity_300K_microohm_cm": null}, "ground_state": {"method": "r²SCAN", "program": "dft", "energy_above_hull_meV_per_atom": 0, "magnetic_order": "ferromagnetic"}, "notes_on_the_results": {"notes": ["No value is given. The ground state has moments, which a run in PBEsol didn't keep, and this calculation is of the crystal without them.", "The run's numbers follow all the same. They may be far off.", "The DFT code relaxed the crystal again in r²SCAN, where its volume is 0.6% smaller. Linear response gave its harmonic phonons and their coupling to the electrons, on a mesh that stands for a supercell 12 Å wide. The electrons' smearing of 0.4 eV, with which the phonons were calculated, can hide a weak charge-density wave. For the sums over the Fermi surface, the phonons and their coupling were interpolated onto a much denser mesh.", "By the Boltzmann equation, phonons give a perfect crystal 23.9 μΩ cm at 300 K, as the inverse of its mean conductivity. It is 23.4 along a, 30.4 along b and 20.0 along c.", "Carriers, in r²SCAN: a plasma energy of 3.70 eV, 1.07 states per eV per atom at the Fermi level, and a root mean square speed of 0.27 × 10⁶ m/s. The plasma energy is a root mean square over directions. It is 3.64 along a, 3.22 along b and 4.17 along c.", "Scattering: λ = 0.27, and λ_tr = 0.30 with each collision counted by how much it turns the current. Half of λ_tr comes from phonons under 16.6 meV. The lifetime, by Drude's formula, is 15.0 fs.", "In μΩ cm, the resistivity is 1207 λ_tr over the square of the plasma energy in eV, times 0.96 for how fully 300 K excites the phonons, and times 0.93 for the rest: the current favours the states that scatter least, and the bands change within kT of the Fermi level. With only the temperature and the phonons' excitation changed, as in Ziman's formula, it rises by 0.361% per K at 300 K, and falls to 3.79 μΩ cm at 77 K, where that formula errs high. Half of the resistivity at 77 K comes from phonons under 13.9 meV.", "The mean free path, weighted by the current, is 4.98 nm. A square wire 8 nm wide along c, the best of three directions at right angles, would have 26.0 μΩ cm, if its walls scatter every electron diffusely. Wires in other directions may differ: in our two tests on cubic metals, they gave up to 7% more in NiAl, and about twice as much in ReO₃.", "By Drude's formula, the resistivity is scaled from the plasma energy on the Fermi surface's mesh to the converged one. The mean free path isn't scaled, and its change with the mesh isn't given. With an eighth of the points on the mesh for the Fermi surface, the resistivity comes out 4% lower, and changes by up to 6% along single directions, and the wire's differs by 5%. That is usually mostly the coarser mesh's own error, and no error bar. The full mesh's density of states is within 3% of the converged one. The phonons' own mesh wasn't refined. The phonons were calculated directly at none of the wavevectors that would double the primitive cell, so an instability there could be missed."]}, "run_times": {"this_property": ["r²SCAN single point, 2 runs (6 atoms): 7 s (120 k-points) and 25 s (960 k-points) on 4 vCPUs (Intel Xeon).", "r²SCAN relaxation (6 atoms, 420 k-points, 6 steps): 23 s on 4 vCPUs (Intel Xeon).", "r²SCAN DFPT electron–phonon coupling with its ground state, Boltzmann resistivity and Eliashberg equations (6 atoms, 9×9×9 k-mesh, 3×3×3 q-mesh, 20×20×20 fine k- and q-mesh): 15 min on 60 vCPUs (Intel Xeon).", "Together these used 15 vCPU-hours."]}}